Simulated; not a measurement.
{"formula": "NaTiO(PO4)", "space_group": "P2_1/c", "property": "phonon spectrum", "method": {"name": "harmonic phonons by finite displacements in r²SCAN", "program": "The DFT code for the forces and phonopy 4.13 for the interpolation, with our own scripts for the force constants and sums", "known_error": "In our tests of r²SCAN on insulators without moments, the highest optical frequency at Γ, without any longitudinal shift, was typically 1.3% from the measured one (91 crystals) and the entropy at 298 K 1.2% (62), with nine in ten within about 6 and 4%, but one soft polar mode was 30% too low."}, "notes": ["The force constants are from frozen waves at 8 distinct wavevectors, on a superlattice that is at least 13 Å across.", "The LO–TO splitting is from Born charges and ε∞ found by perturbation theory with r²SCAN.", "The optical frequencies at Γ are without the shift of the longitudinal modes.", "The sums over the modes are given whether or not the crystal survives to each temperature, and leave out anharmonicity and thermal expansion.", "An instability between the calculated wavevectors could be missed, as could a weak one to a uniform strain.", "The Debye temperature is that of a Debye spectrum with the same mean frequency, and can lie far from the usual one, which rests on the sound waves.", "The dispersion's lines are in the reciprocal axes of the conventional cell, and run from Γ up to the wave that doubles the primitive cell. A point with * is interpolated, which is least sure for the lowest branches, and can make a real mode imaginary. At ζ = 0 the longitudinal modes have their shift for that direction. Only the lowest and the highest modes are listed, and … stands for the rest.", "Wavevectors q are in the reciprocal axes of the conventional cell.", "The remaining notes are on the crystal's structure and ground state.", "In a wide-gap oxide of Ti, V, Nb, Ta, Mo or W, the gap in r²SCAN is typically 0 to 15% below the measured edge of absorption, by our tests."], "caution": "The crystal's structure or ground state is in some doubt; see the notes after the results.", "values": {"has_imaginary_modes": false, "highest_frequency_cm-1": 1143, "optical_frequencies_at_gamma_cm-1": [71, 87, 88, 89, 102, 121, 129, 150, 153, 158, 158, 160, 162, 164, 167, 180, 185, 191, 202, 209, 209, 219, 234, 238, 242, 243, 250, 256, 258, 266, 268, 272, 274, 285, 287, 288, 290, 299, 302, 305, 305, 318, 325, 329, 331, 337, 346, 355, 373, 374, 389, 410, 417, 424, 428, 462, 471, 484, 513, 522, 533, 545, 553, 569, 576, 584, 592, 595, 596, 596, 597, 603, 609, 610, 615, 859, 862, 965, 968, 969, 972, 980, 980, 981, 981, 984, 998, 1003, 1012, 1020, 1072, 1094, 1137], "highest_longitudinal_frequency_at_gamma_cm-1": 1140, "frequencies_at_zone_boundary_cm-1": {"q = (0, 1/2, 0)": [62, 62, 72, 72, 92, 92, 97, 97, 128, 128, 156, 156, 158, 158, 168, 168, 184, 184, 191, 191, 197, 197, 207, 207, 220, 220, 221, 221, 236, 236, 245, 245, 257, 257, 265, 265, 282, 282, 291, 291, 304, 304, 316, 316, 325, 325, 343, 343, 353, 353, 371, 371, 405, 405, 419, 419, 436, 436, 470, 470, 515, 515, 535, 535, 545, 545, 576, 576, 589, 589, 593, 593, 597, 597, 607, 607, 614, 614, 861, 861, 968, 968, 975, 975, 979, 979, 983, 983, 992, 992, 1016, 1016, 1082, 1082, 1136, 1136], "q = (1/2, 1/2, 0)": [66, 66, 88, 88, 99, 99, 112, 112, 120, 120, 162, 162, 163, 163, 176, 176, 182, 182, 184, 184, 194, 194, 209, 209, 210, 210, 224, 224, 240, 240, 245, 245, 257, 257, 263, 263, 271, 271, 279, 279, 284, 284, 314, 314, 320, 320, 347, 347, 352, 352, 384, 384, 403, 403, 416, 416, 432, 432, 479, 479, 489, 489, 518, 518, 550, 550, 579, 579, 586, 586, 596, 596, 602, 602, 607, 607, 624, 624, 870, 870, 967, 967, 968, 968, 988, 988, 991, 991, 993, 993, 1007, 1007, 1055, 1055, 1143, 1143], "q = (1/2, 0, 0)": [72, 76, 82, 94, 97, 100, 103, 108, 125, 128, 149, 154, 162, 169, 172, 172, 174, 176, 177, 182, 200, 200, 202, 208, 213, 216, 216, 230, 232, 239, 240, 253, 256, 265, 277, 280, 286, 289, 290, 300, 307, 309, 317, 320, 322, 326, 338, 339, 350, 356, 358, 363, 382, 396, 409, 414, 416, 437, 478, 481, 485, 495, 510, 526, 558, 565, 567, 569, 581, 588, 598, 599, 604, 606, 606, 619, 621, 621, 865, 874, 958, 960, 977, 980, 981, 982, 987, 988, 996, 997, 1002, 1003, 1079, 1081, 1130, 1133], "q = (1/2, 0, 1/2)": [72, 72, 87, 87, 110, 110, 116, 116, 129, 129, 156, 156, 166, 166, 170, 170, 175, 175, 179, 179, 203, 203, 215, 215, 225, 225, 230, 230, 248, 248, 256, 256, 265, 265, 282, 282, 284, 284, 290, 290, 309, 309, 322, 322, 326, 326, 343, 343, 345, 345, 372, 372, 414, 414, 420, 420, 444, 444, 452, 452, 472, 472, 505, 505, 547, 547, 577, 577, 587, 587, 599, 599, 610, 610, 616, 616, 784, 784, 814, 814, 965, 965, 973, 973, 985, 985, 990, 990, 996, 996, 1005, 1005, 1088, 1088, 1112, 1112], "q = (0, 1/2, 1/2)": [78, 78, 88, 88, 122, 122, 126, 126, 144, 144, 148, 148, 166, 166, 166, 166, 191, 191, 195, 195, 205, 205, 207, 207, 215, 215, 219, 219, 242, 242, 249, 249, 268, 268, 272, 272, 287, 287, 288, 288, 312, 312, 316, 316, 332, 332, 336, 336, 359, 359, 363, 363, 405, 405, 409, 409, 435, 435, 468, 468, 484, 484, 503, 503, 567, 567, 571, 571, 592, 592, 596, 596, 607, 607, 609, 609, 794, 794, 801, 801, 965, 965, 968, 968, 981, 981, 985, 985, 1004, 1004, 1007, 1007, 1106, 1106, 1107, 1107], "q = (0, 0, 1/2)": [78, 78, 81, 81, 95, 95, 127, 127, 133, 133, 139, 139, 150, 150, 182, 182, 184, 184, 194, 194, 199, 199, 212, 212, 228, 228, 238, 238, 252, 252, 262, 262, 264, 264, 278, 278, 285, 285, 300, 300, 311, 311, 315, 315, 317, 317, 337, 337, 354, 354, 366, 366, 399, 399, 412, 412, 437, 437, 470, 470, 482, 482, 504, 504, 564, 564, 573, 573, 588, 588, 592, 592, 608, 608, 610, 610, 784, 784, 819, 819, 968, 968, 968, 968, 978, 978, 983, 983, 1005, 1005, 1010, 1010, 1103, 1103, 1109, 1109], "q = (1/2, 1/2, 1/2)": [82, 82, 83, 83, 100, 100, 123, 123, 125, 125, 147, 147, 173, 173, 173, 173, 179, 179, 196, 196, 208, 208, 209, 209, 214, 214, 226, 226, 243, 243, 244, 244, 279, 279, 279, 279, 293, 293, 295, 295, 312, 312, 323, 323, 324, 324, 332, 332, 344, 344, 367, 367, 418, 418, 418, 418, 447, 447, 447, 447, 473, 473, 503, 503, 543, 543, 583, 583, 589, 589, 600, 600, 609, 609, 617, 617, 783, 783, 819, 819, 968, 968, 969, 969, 981, 981, 984, 984, 1002, 1002, 1005, 1005, 1060, 1060, 1134, 1134]}, "dispersion_cm-1": {"(ζ, 0, 0)": {"ζ = 0": [0, 0, 0, 71, 88, 89, 89, 102, 121, 129, 153, 154, 158, 158, 160, 162, 164, "…", 1020, 1072, 1094, 1130, 1137], "ζ = 1/4*": [51, 59, 75, 89, 89, 94, 103, 122, 124, 127, 135, 143, 150, 152, 159, "…", 1006, 1079, 1088, 1130, 1135], "ζ = 1/2": [72, 76, 82, 94, 97, 100, 103, 108, 125, 127, 149, 154, 162, 169, 172, "…", 1003, 1079, 1081, 1130, 1133]}, "(0, ζ, 0)": {"ζ = 0": [0, 0, 0, 71, 87, 89, 89, 102, 121, 129, 150, 153, 158, 159, 161, 163, 164, "…", 1020, 1072, 1094, 1135, 1137], "ζ = 1/4*": [32, 42, 71, 84, 86, 88, 92, 98, 117, 125, 136, 148, 161, 167, 168, "…", 1018, 1075, 1090, 1136, 1137], "ζ = 1/2": [62, 62, 72, 72, 92, 92, 97, 97, 128, 128, 156, 156, 158, 158, 168, 168, 183, 183, 191, 191, 197, 197, 207, 207, 220, 220, 221, 221, 236, 236, "…", 983, 983, 992, 992, 1016, 1016, 1082, 1082, 1136, 1136]}, "(0, 0, ζ)": {"ζ = 0": [0, 0, 0, 71, 89, 89, 92, 102, 121, 129, 151, 153, 158, 158, 160, 162, 164, "…", 1020, 1072, 1094, 1111, 1138], "ζ = 1/4*": [45, 57, 77, 84, 86, 91, 100, 110, 128, 141, 143, 147, 153, 155, 169, "…", 1017, 1085, 1098, 1109, 1128], "ζ = 1/2": [78, 78, 81, 81, 95, 95, 127, 127, 133, 133, 139, 139, 150, 150, 182, 182, 184, 184, 194, 194, 199, 199, 212, 212, 228, 228, 238, 238, 252, 252, "…", 983, 983, 1005, 1005, 1010, 1010, 1103, 1103, 1109, 1109]}}, "density_of_states": {"bin_width_cm-1": 100, "percent_of_modes": [6, 16, 20, 13, 9, 11, 5, 1, 2, 10, 5, 2]}, "mean_frequency_cm-1": 453, "mean_frequency_by_element_cm-1": {"Na": 180, "Ti": 316, "P": 636, "O": 498}, "debye_temperature_of_the_mean_frequency_K": 869, "widest_gap_cm-1": 84, "branch_groups": [{"branches": 80, "range_cm-1": [0, 874], "kinetic_energy_percent": {"O": 61, "Na": 15, "Ti": 15}}, {"branches": 12, "range_cm-1": [958, 1020], "kinetic_energy_percent": {"O": 71, "P": 28}}, {"branches": 4, "range_cm-1": [1055, 1143], "kinetic_energy_percent": {"O": 64, "P": 34}}], "zero_point_energy_meV_per_atom": 84.2, "vibrational_free_energy_meV_per_atom": {"50 K": 84, "100 K": 83, "200 K": 75, "298 K": 61, "600 K": -14, "1000 K": -167}, "vibrational_entropy_J_per_K_mol_atoms": {"50 K": 0.9, "100 K": 3.8, "200 K": 10.6, "298 K": 16.7, "600 K": 30.5, "1000 K": 42.3}, "isochoric_heat_capacity_J_per_K_mol_atoms": {"50 K": 2.2, "100 K": 6.7, "200 K": 13.3, "298 K": 17.1, "600 K": 22.0, "1000 K": 23.8}, "isochoric_specific_heat_at_298_K_J_per_g_K": 0.75, "mean_on_site_force_constant_N_per_m": {"Na": 56, "Ti": 380, "P": 963, "O": 316}, "rms_displacement_along_one_axis_at_298_K_Å": {"Na": 0.144, "Ti": 0.068, "P": 0.063, "O": 0.085}, "rms_displacement_along_one_axis_at_0_K_Å": {"Na": 0.073, "Ti": 0.04, "P": 0.039, "O": 0.056}, "rms_displacement_by_axis_at_298_K_Å": {"Na": {"a": 0.146, "b": 0.083, "c": 0.204}, "Ti": {"a": 0.071, "b": 0.071, "c": 0.062}, "P": {"a": 0.062, "b": 0.059, "c": 0.069}, "O": {"a": 0.085, "b": 0.081, "c": 0.087}}}, "structure": {"cell": {"a": 6.609, "b": 8.505, "c": 7.084, "beta": 115.03}, "sites": [["Na", "4e", 0.249, 0.0799, 0.231], ["Ti", "4e", 0.2518, 0.7433, 0.9851], ["P", "4e", 0.2496, 0.0701, 0.7493], ["O", "4e", 0.0647, 0.1776, 0.5969], ["O", "4e", 0.1582, 0.534, 0.3746], ["O", "4e", 0.2513, 0.681, 0.7509], ["O", "4e", 0.3456, 0.532, 0.1265], ["O", "4e", 0.4297, 0.1811, 0.8998]], "relaxed_in": "r²SCAN", "starting_structure": "a calculated one from the Materials Project"}, "ground_state": {"method": "r²SCAN", "program": "dft", "energy_above_hull_meV_per_atom": 0, "magnetic_order": "none"}, "notes_on_the_results": {"notes": ["The zone's boundary is listed only where a wave doubles the cell. The softest mode there has 46% of its kinetic energy on Na, 26% on O and 20% on Ti, and moves the atoms mostly along c. Na moves furthest.", "The remaining notes are on the crystal's structure and ground state.", "Learned potentials relaxed some other structures of this formula and put them higher, and DFT didn't calculate them, so one may still be lower."]}, "run_times": {"this_property": ["r²SCAN single point (32 atoms, 32 k-points): 22 s on 4 vCPUs (AMD EPYC).", "r²SCAN single point, 216 runs: from 8 s (32 atoms, 32 k-points) to 42 s (64 atoms, 16 k-points) on 16 vCPUs, summing to 69 min.", "r²SCAN DFPT permittivity and Born charges with their ground state (32 atoms, 24 k-points, further k-points of its own for the field's response): 32 s on 16 vCPUs (AMD EPYC).", "phonopy, phonon spectrum and thermal properties from given force constants (32 atoms): 13 s on 4 vCPUs (AMD EPYC).", "phonopy, phonon density of states from given force constants (32 atoms): 6 s on 4 vCPUs (AMD EPYC).", "phonopy, phonon dispersion from given force constants (32 atoms): 2 s on 4 vCPUs (AMD EPYC).", "Together these used 19 vCPU-hours."]}}